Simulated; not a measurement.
{"formula": "CaHfZn", "space_group": "P4/nmm", "property": "magnetic ground state among collinear orders", "method": {"name": "r²SCAN", "program": "dft", "known_error": "On metals with no moment on V to Ni or in an f shell in our tests, it told rightly whether a magnet has a net moment or is an antiferromagnet in 4 of 7, gave moments to 7 of 18 that have no magnetic order, and made weak magnets' moments several times too large. Its competing phases and elements may have used any of our builds. Put on one zero, their energies agreed within 0.13 meV per atom in nine of ten, but about one magnetic run in fifty ended in another state."}, "notes": ["The moments are spins alone, and a site's is that within a sphere whose radius is about 0.4 of its atom's shortest bond.", "This is the lowest state found from 19 collinear starts."], "values": {"magnetic_order": "antiferromagnetic", "kind_of_order_is_decided_in_this_method": true, "net_moment_μB_per_formula_unit": 0.0, "site_moments_μB": {"Ca": [0.05, -0.05], "Hf": [0.03, -0.03]}}, "structure": {"origin_choice": 2, "cell": {"a": 3.461, "c": 12.051}, "sites": [["Ca", "2c", 0.25, 0.25, 0.1345], ["Hf", "2c", 0.25, 0.25, 0.4213], ["Zn", "2c", 0.25, 0.25, 0.6982]], "relaxed_in": "r²SCAN", "starting_structure": "a calculated one from the Open Quantum Materials Database"}, "ground_state": {"method": "r²SCAN", "program": "dft", "energy_above_hull_meV_per_atom": null}, "notes_on_the_results": {"notes": ["The spin density's absolute value adds up to 0.40 μB per formula unit, and the moments within atomic spheres, without their signs, to 0.08. Before it's relaxed, this state lies 1.5 meV per atom below the one without spin, and 1.4 on a finer k-mesh. Another pattern of the spins is too close in energy to rank, so the pattern is in doubt, and with it the bands near the Fermi level. DFT often gives a metal weak moments that the real one lacks, so this one's may not be real.", "Its bands and formation energy have no values with spin–orbit coupling, since the run with it ended with other moments than the run without, which may or may not be the coupling's doing.", "The energy above the hull has no value, since the competing phases weren't searched for spins that no one atom holds, which could lower them too. The crystal's state without spin lies at least 67 meV per atom above the hull, by our list of measured and predicted phases in the same method, and perhaps much more."]}}